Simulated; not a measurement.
{"conductor": "NiAl (CsCl type)", "boundary": "Σ59 (553)[1-10] symmetric tilt boundary", "disorientation_deg": 46.0, "series": ["The resistance of grain boundaries in NiAl (CsCl type): symmetric tilt about [1-10]", "The resistance of the Σ59 (553)[1-10] symmetric tilt boundary in cubic conductors"], "method": "Landauer transmission at zero bias between two semi-infinite perfect crystals, from plane-wave PAW DFT in our DFT code, in r²SCAN, PBEsol and LAK (the meta-GGA of Lebeda, Aschebrock and Kümmel), all on one structure. The junction's potential comes from a slab of 293 atoms, with about 15 Å or more of each crystal, k-points that span 57 Å or more, Fermi–Dirac occupations at 300 K and no search for lower electronic states. Each crystal's potential comes from a bulk run of its own. The plane waves fade out smoothly around 480 eV in r²SCAN, 360 eV in PBEsol and 570 eV in LAK. The conductance per area, G, is averaged over the electrons' energies at 300 K, with the atoms at rest, and is summed over 310 inequivalent k-points in r²SCAN, which the program refined. With G₁ and G₂ the perfect crystals' ballistic conductances, the specific resistance is 1/G − (1/G₁ + 1/G₂)/2, a formula that takes the arriving electrons' directions to be randomised. 1 fΩ m² is 10⁻¹⁵ Ω m². In r²SCAN, PBEsol and LAK we left out the program's second self-consistent run, at 300 K and on refined k-points.", "structure_found_by": "The clean boundary is flat, ordered and at 0 K. 2,376 trials on interatomic potentials, ranked by the learned potential PET-MAD, proposed its forms, at the crystal's own composition. r²SCAN relaxed the best in a periodic bicrystal, whose boundaries are about 13 Å apart, and this is the lowest that ended soundly, or the simplest that ties with it. It was then set between two perfect crystals at r²SCAN's lattice, which were held at the offset of that bicrystal's grains, and r²SCAN relaxed the 25 Å between them again, in a slab with about 7 Å or more of each.", "tests": "On 15 ordered grain boundaries in 11 conductors, 25 Å of each crystal in the slab changed the resistance by at most 0.5%. Relaxing a region about 10 Å thicker around each of those boundaries changed its resistance by at most 2%. As a second code, SIESTA with TBtrans repeated 200 of our smaller ordered boundaries in PBEsol, on the same structures and by the same formula. Of those, 95 had a guest, and 183 were drawn at random. It gave no result on 2 more. Our DFT code's whole resistance differed from SIESTA's by a median 1.3%, and by at most 20%.", "lab_check": "We found no usable measurement of the resistance of a boundary or fault in such a compound. On elemental metals' clean boundaries this method missed its lab check, as in earlier studies, since real polycrystals resisted up to several times as much.", "results": {"r²SCAN": {"specific_resistance_fOhm_m2": 0.823, "conductance_per_fOhm_m2": 0.5675, "perfect_crystal's_ballistic_conductance_per_fOhm_m2": 1.06, "percent_of_channels_reflected": 46.7, "program's_estimate_of_the_k_sum's_error_in_the_conductance_percent": 0.8}, "PBEsol": {"specific_resistance_fOhm_m2": 0.795, "conductance_per_fOhm_m2": 0.578, "perfect_crystal's_ballistic_conductance_per_fOhm_m2": 1.07, "percent_of_channels_reflected": 45.9, "program's_estimate_of_the_k_sum's_error_in_the_conductance_percent": 0.8}, "LAK": {"specific_resistance_fOhm_m2": 0.861, "conductance_per_fOhm_m2": 0.5549, "perfect_crystal's_ballistic_conductance_per_fOhm_m2": 1.06, "percent_of_channels_reflected": 47.8, "program's_estimate_of_the_k_sum's_error_in_the_conductance_percent": 0.8}}, "range_across_methods_as_percent_of_their_mean": 8.0, "resistivity_that_one_such_boundary_across_a_line_every_10_nm_would_add_uOhm_cm": {"r²SCAN": 8.23, "PBEsol": 7.95, "LAK": 8.61}, "copper_calculated_likewise": {"boundary": "Σ5 (210)[001] symmetric tilt boundary", "specific_resistance_fOhm_m2": {"r²SCAN": 0.142, "PBEsol": 0.14, "LAK": 0.146}, "this_boundary's_over_that": {"r²SCAN": 5.8, "PBEsol": 5.7, "LAK": 5.9}}, "the_boundary": {"about": "In r²SCAN, for the clean boundary in the periodic bicrystal. A bond joins unlike atoms within 3.1 Å. An atom is disturbed if its neighbours lie, as a root mean square, over a tenth of the shortest bond from their places in either grain.", "lattice_constants_A": [2.864, 2.864, 2.864], "energy_J_m2": 1.108, "excess_volume_A3_per_A2": 0.37, "repeat's_area_A2": 63.0, "the_boundary's_plane_is": "no mirror or glide plane", "disturbed_atoms_per_nm2": 41.3, "net_bonds_missing_per_nm2": 17.5, "shortest_distances_A": {"bicrystal": {"Al–Al": 2.7, "Al–Ni": 2.27, "Ni–Ni": 2.42}, "bulk": {"Al–Al": 2.86, "Al–Ni": 2.48, "Ni–Ni": 2.86}}}, "its_electrons": {"method": "r²SCAN", "percent_reflected_at_0.15_eV_below_the_Fermi_level_at_it_and_0.15_eV_above": [47, 47, 47], "least_and_most_Bader_charge_e": {"between_the_crystals": {"Al": [1.65, 1.97], "Ni": [-2.66, -1.49]}, "in_the_lower_crystal": {"Al": 1.93, "Ni": -1.94}}}, "structure": {"repeat_in_the_plane_A": [[4.05, 0.0, 0.0], [-2.025, 15.5542, 0.0]], "lower_crystal": {"fills_the_heights_below_A": 0.477, "vectors_A": [[4.05, 0.0, 0.0], [-2.025, 15.5542, 0.0], [2.025, -6.0635, 0.3728]], "atoms_A": [["Ni", 0.0, 7.635, 4.112], ["Al", 0.0, 7.108, 6.535]]}, "atoms_between_A": [["Al", 0.0, 10.8, 0.574], ["Ni", 2.025, -0.009, 0.763], ["Al", 2.025, 4.742, 0.939], ["Ni", 2.025, 9.488, 1.14], ["Al", 2.025, 14.225, 1.322], ["Ni", 0.0, 3.423, 1.495], ["Al", 0.0, 8.165, 1.685], ["Ni", 0.0, 12.908, 1.878], ["Al", 2.025, 2.1, 2.057], ["Ni", 2.025, 6.86, 2.247], ["Al", 2.025, 11.59, 2.446], ["Ni", 0.0, 0.784, 2.622], ["Al", 0.0, 5.532, 2.795], ["Ni", 0.0, 10.264, 2.997], ["Al", 0.0, 15.01, 3.18], ["Ni", 2.025, 4.213, 3.352], ["Al", 2.025, 8.956, 3.567], ["Ni", 2.025, 13.69, 3.756], ["Al", 0.0, 2.895, 3.92], ["Ni", 0.0, 7.637, 4.107], ["Al", 0.0, 12.364, 4.311], ["Ni", 2.025, 1.565, 4.469], ["Al", 2.025, 6.326, 4.652], ["Ni", 2.025, 11.041, 4.876], ["Al", 0.0, 0.252, 5.044], ["Ni", 0.0, 5.018, 5.207], ["Al", 0.0, 9.733, 5.446], ["Ni", 0.0, 14.477, 5.598], ["Al", 2.025, 3.688, 5.764], ["Ni", 2.025, 8.413, 5.997], ["Al", 2.025, 13.149, 6.18], ["Ni", 0.0, 2.371, 6.339], ["Al", 0.0, 7.127, 6.557], ["Ni", 0.0, 11.835, 6.752], ["Al", 2.025, 1.042, 6.901], ["Ni", 2.025, 5.832, 7.043], ["Al", 2.025, 10.514, 7.312], ["Ni", 2.025, 15.271, 7.452], ["Al", 0.0, 4.503, 7.603], ["Ni", 0.0, 9.202, 7.914], ["Al", 0.0, 13.94, 8.001], ["Ni", 2.025, 3.182, 8.176], ["Al", 2.025, 7.924, 8.47], ["Ni", 2.025, 12.619, 8.636], ["Al", 0.0, 1.808, 8.748], ["Ni", 0.0, 6.616, 9.016], ["Al", 0.0, 11.292, 9.148], ["Ni", 2.025, 0.436, 9.323], ["Al", 2.025, 5.332, 9.399], ["Ni", 2.025, 10.052, 9.791], ["Al", 2.025, 14.708, 9.917], ["Ni", 0.0, 3.983, 9.976], ["Ni", 0.0, 13.35, 10.332], ["Al", 0.0, 8.661, 10.364], ["Al", 2.025, 2.546, 10.483], ["Ni", 2.025, 7.324, 10.932], ["Ni", 0.0, 1.278, 11.23], ["Al", 2.025, 12.217, 11.343], ["Ni", 0.0, 10.788, 11.509], ["Ni", 2.025, 4.617, 11.572], ["Al", 0.0, 6.087, 11.649], ["Al", 0.0, 15.447, 11.685], ["Al", 2.025, 9.504, 12.208], ["Al", 0.0, 3.484, 12.398], ["Ni", 2.025, 2.199, 12.794], ["Ni", 0.0, 13.028, 12.784], ["Ni", 0.0, 8.286, 12.808], ["Al", 2.025, 14.319, 13.253], ["Al", 2.025, 4.69, 13.831], ["Al", 0.0, 10.71, 13.885], ["Ni", 0.0, 15.522, 14.02], ["Al", 0.0, 1.406, 14.22], ["Ni", 0.0, 6.094, 14.249], ["Al", 2.025, 7.521, 14.341], ["Ni", 2.025, 12.122, 14.439], ["Al", 0.0, 13.411, 15.131], ["Ni", 2.025, 2.592, 15.169], ["Ni", 0.0, 8.639, 15.318], ["Al", 0.0, 3.968, 15.539], ["Ni", 2.025, 14.805, 15.69], ["Al", 2.025, 9.995, 15.741], ["Ni", 2.025, 5.37, 16.067], ["Ni", 0.0, 11.276, 16.292], ["Al", 2.025, 0.526, 16.331], ["Al", 0.0, 6.612, 16.62], ["Ni", 0.0, 1.867, 16.828], ["Al", 2.025, 12.63, 16.915], ["Ni", 2.025, 7.923, 17.065], ["Al", 2.025, 3.23, 17.431], ["Ni", 0.0, 13.955, 17.511], ["Al", 0.0, 9.231, 17.682], ["Ni", 0.0, 4.542, 17.952], ["Al", 2.025, 15.291, 18.12], ["Ni", 2.025, 10.541, 18.225], ["Al", 2.025, 5.844, 18.487], ["Ni", 2.025, 1.096, 18.684], ["Al", 0.0, 11.85, 18.786], ["Ni", 0.0, 7.152, 19.032], ["Al", 0.0, 2.402, 19.245], ["Ni", 2.025, 13.171, 19.367], ["Al", 2.025, 8.45, 19.547], ["Ni", 2.025, 3.717, 19.818], ["Al", 0.0, 14.497, 19.946], ["Ni", 0.0, 9.751, 20.118], ["Al", 0.0, 5.038, 20.357], ["Ni", 0.0, 0.271, 20.526], ["Al", 2.025, 11.073, 20.667], ["Ni", 2.025, 6.35, 20.908], ["Al", 2.025, 1.589, 21.096], ["Ni", 0.0, 12.382, 21.241], ["Al", 0.0, 7.662, 21.451], ["Ni", 0.0, 2.912, 21.66], ["Al", 2.025, 13.71, 21.801], ["Ni", 2.025, 8.975, 21.99], ["Al", 2.025, 4.24, 22.216], ["Ni", 0.0, 15.024, 22.382], ["Al", 0.0, 10.291, 22.551], ["Ni", 0.0, 5.558, 22.774], ["Al", 0.0, 0.797, 22.944], ["Ni", 2.025, 11.606, 23.105], ["Al", 2.025, 6.878, 23.32], ["Ni", 2.025, 2.127, 23.505], ["Al", 0.0, 12.923, 23.676], ["Ni", 0.0, 8.196, 23.87], ["Al", 0.0, 3.442, 24.071], ["Ni", 2.025, 14.246, 24.237], ["Al", 2.025, 9.505, 24.426], ["Ni", 2.025, 4.77, 24.627], ["Al", 2.025, 0.01, 24.803], ["Ni", 0.0, 10.821, 24.981], ["Al", 0.0, 6.084, 25.184], ["Ni", 0.0, 1.33, 25.362], ["Al", 2.025, 12.136, 25.542]], "upper_crystal": {"fills_the_heights_above_A": 25.644, "vectors_A": [[-4.05, 0.0, 0.0], [2.025, -15.5542, 0.0], [-2.025, 6.0635, 0.3728]], "atoms_A": [["Ni", 2.025, 7.919, 17.162], ["Al", 2.025, 8.447, 19.585]]}}, "run_times": ["r²SCAN relaxation between two leads, in our DFT code (209 atoms): 417 s on 32 vCPUs (AMD EPYC).", "r²SCAN transmission in our DFT code (293 atoms): 261 s on one H100.", "PBEsol transmission in our DFT code (293 atoms): 238 s on one H100.", "LAK transmission in our DFT code (293 atoms): 280 s on one H100."]}